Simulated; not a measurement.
{"formula": "La4AuGa12", "space_group": "Im-3m", "property": "Mössbauer parameters", "of": {"nucleus": "197Au"}, "method": {"name": "r²SCAN", "program": "dft", "known_error": "In our tests on ten salts, and no alloy, its splittings missed the measured ones by 0.4 mm/s on average, and by as much where they were small."}, "notes": ["The parameters are for atoms at rest. They are calculated with harder PAW data than usual. Velocities are for the γ ray of 77.3 keV.", "The values leave out spin–orbit coupling."], "values": {"sites": {"Au": {"isomer_shift_mm_per_s": null, "quadrupole_splitting_mm_per_s": 0}}}, "structure": {"cell": {"a": 8.927}, "sites": [["La", "8c", 0.25, 0.25, 0.25], ["Au", "2a", 0, 0, 0], ["Ga", "12d", 0.25, 0, 0.5], ["Ga", "12e", 0.309, 0, 0]], "relaxed_in": "r²SCAN", "starting_structure": "a calculated one from the Alexandria database"}, "ground_state": {"method": "r²SCAN", "program": "dft", "energy_above_hull_meV_per_atom": 95, "magnetic_order": "none"}, "notes_on_the_results": {"notes": ["At Au the isomer shift comes out as +1.65 mm/s.", "By Löwdin's projections, Au's d orbitals hold 9.52 electrons. These counts move charge from anions to cations, so they compare only between sites with like neighbours, and to about 0.03 electron.", "The isomer shift is against a source in Pt, from the density at the nucleus by a straight line that is fitted to the measured shifts of 12 sites. It misses those by nearly a fifth of their range, so the shift isn't given as a value."]}, "run_times": {"this_property": ["r²SCAN single point with electric field gradients (17 atoms, 500 k-points, 800 eV cutoff): 27 s on 16 vCPUs (AMD EPYC).", "r²SCAN single point with electric field gradients (17 atoms, 7×7×7 k-mesh, 800 eV cutoff): 2.6 min on 4 vCPUs (Intel Xeon).", "r²SCAN single point (17 atoms, 7×7×7 k-mesh): 86 s on 4 vCPUs (Intel Xeon).", "Together these used 24 vCPU-minutes."]}}